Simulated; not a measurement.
{"material": "amorphous Nb₀.₉Zr₀.₁O₂.₄₅ on monolayer WSe₂", "family": "amorphous insulators on monolayer channels", "design": {"channel": "WSe2", "host": "Nb", "guest": "Zr", "share": 0.1, "nitrogen": 0}, "what": "one cell of amorphous Nb₀.₉Zr₀.₁O₂.₄₅", "formula": "Nb26Zr3O71", "method": "Quenched from the melt with the learned potential PET-MAD, which also gave the vibrations, and relaxed with its cell in r²SCAN (our DFT code). The gap with vibrations is from one snapshot, so its difference from the gap at rest is noisy. A gap is at Γ. It passes over one filled level for every 20 anions, and up to as many empty ones that are spread over fewer than ten atoms. Our DFT code is version 0.2.0, and VASP is version 6.6.1, in our patched build r10. PET-MAD gives forces in two ways, as the gradient of its energy and by a quicker direct prediction, which needn't agree with it. This cell was quenched with the gradient, and the glasses in the method's own check against measurements with the direct forces. The optical permittivity is from r²SCAN in VASP.", "check_against_measurements": {"summary": "This method failed its check, against 20 barriers for holes by photoemission on MoS₂ and WS₂ of one or more layers. A change of insulator was 1.31 eV off (root mean square), where 0.5 was allowed and predicting no change gives 1.28. The values were 1.0 eV off, and the worst, one each of TiO₂ and ZnO, 2.5 eV. Three changes of channel on silica were 0.95 eV off, against 0.57. Six conduction edges by internal photoemission were from 0.4 eV too low to 1.4 eV too high. These figures are from before hydrogen was tethered to the anions in the melt. The channel's gap, which the barrier for electrons subtracts, is unchecked, as are the density, the permittivity and the bonds.", "properties": {}}, "caveats": ["By our own rule, a cell is partly crystallised if its cations' strongest Bragg peak is over half a perfect crystal's. Glassy ones have 0.15 to 0.4 of it, and some lie between.", "The hybrid's gaps of these glasses can miss those of real films by about 2 eV either way. Silica's is 9.9 eV against a measured 8.9 (Afanas'ev and Stesmans, 2000)."], "quench_ps": 14.4, "partly_crystallised": false, "density_g_cm3": 4.035, "optical_permittivity_zz": 4.167, "gap_ev": {"r2scan": 3.513, "hse06": 4.537, "dielectric_dependent_pbe0": 5.209, "dielectric_dependent_pbe0_with_vibrations": 4.882}, "cations": {"Nb": {"anions_around": 5.385, "median_bond_angstrom": 1.951}, "Zr": {"anions_around": 6.0, "median_bond_angstrom": 2.11}}, "largest_force_left_ev_angstrom": 0.046, "structure_from_learned_potential": {"lattice_angstrom": [[11.772, 0.0, 0.0], [0.0, 11.772, 0.0], [0.0, 0.0, 11.772]], "sites_fractional": [["O", 0.8466, 0.3445, 0.3275], ["Nb", 0.3989, 0.279, 0.4017], ["Nb", 0.287, 0.0524, 0.8769], ["O", 0.4771, 0.8496, 0.0773], ["Nb", 0.0022, 0.941, 0.4589], ["O", 0.0138, 0.3062, 0.4793], ["O", 0.2191, 0.3385, 0.6282], ["Nb", 0.6875, 0.4427, 0.7386], ["O", 0.1521, 0.6823, 0.1971], ["O", 0.5556, 0.8582, 0.6565], ["Nb", 0.1747, 0.7794, 0.8529], ["O", 0.626, 0.2883, 0.1453], ["O", 0.8613, 0.9613, 0.5596], ["O", 0.1984, 0.2969, 0.9807], ["O", 0.4228, 0.3216, 0.0238], ["Nb", 0.5868, 0.1465, 0.2224], ["O", 0.7489, 0.4713, 0.6], ["O", 0.7241, 0.0832, 0.2428], ["Nb", 0.5517, 0.877, 0.8085], ["O", 0.0497, 0.4826, 0.2543], ["O", 0.8292, 0.398, 0.8327], ["Nb", 0.9423, 0.2719, 0.7893], ["O", 0.4272, 0.4301, 0.3973], ["O", 0.7937, 0.0217, 0.0295], ["O", 0.047, 0.7292, 0.783], ["O", 0.4583, 0.5439, 0.9873], ["O", 0.0942, 0.8802, 0.3432], ["O", 0.0716, 0.2025, 0.7052], ["O", 0.6703, 0.8597, 0.9314], ["Nb", 0.8645, 0.0015, 0.1834], ["O", 0.5484, 0.2052, 0.3816], ["O", 0.9105, 0.6352, 0.9303], ["O", 0.3406, 0.6262, 0.3294], ["O", 0.6351, 0.2926, 0.6976], ["O", 0.931, 0.6209, 0.6452], ["O", 0.6509, 0.424, 0.935], ["Zr", 0.126, 0.8502, 0.1762], ["O", 0.893, 0.8643, 0.8507], ["Nb", 0.4152, 0.981, 0.1362], ["O", 0.2911, 0.1847, 0.7968], ["O", 0.8794, 0.3007, 0.644], ["O", 0.9006, 0.988, 0.3405], ["O", 0.0414, 0.8092, 0.5516], ["Zr", 0.7153, 0.7303, 0.3367], ["Nb", 0.8035, 0.9882, 0.8767], ["O", 0.3339, 0.083, 0.0232], ["O", 0.5028, 0.7287, 0.8476], ["Nb", 0.8018, 0.5274, 0.962], ["Nb", 0.073, 0.1843, 0.0407], ["O", 0.8623, 0.4462, 0.0896], ["Nb", 0.8772, 0.7069, 0.7747], ["O", 0.637, 0.0637, 0.5661], ["O", 0.2884, 0.6721, 0.8246], ["Nb", 0.4944, 0.5778, 0.3175], ["O", 0.1662, 0.2172, 0.176], ["O", 0.7398, 0.8394, 0.1959], ["Nb", 0.4275, 0.5806, 0.8439], ["O", 0.3177, 0.4498, 0.8166], ["O", 0.5327, 0.4835, 0.1955], ["O", 0.4323, 0.9778, 0.8427], ["O", 0.2175, 0.9239, 0.7982], ["O", 0.967, 0.8893, 0.1363], ["Nb", 0.8911, 0.4707, 0.2485], ["Nb", 0.854, 0.374, 0.4988], ["O", 0.123, 0.6063, 0.4334], ["O", 0.8741, 0.1231, 0.8177], ["Nb", 0.984, 0.666, 0.5016], ["O", 0.9691, 0.2648, 0.9594], ["Nb", 0.2864, 0.3076, 0.1249], ["Nb", 0.2137, 0.3378, 0.7872], ["O", 0.2645, 0.9421, 0.179], ["Nb", 0.1885, 0.569, 0.2904], ["Nb", 0.5525, 0.4007, 0.058], ["Nb", 0.6018, 0.2131, 0.5576], ["O", 0.7514, 0.5961, 0.8019], ["O", 0.88, 0.7419, 0.4132], ["O", 0.7976, 0.5948, 0.2618], ["O", 0.4448, 0.2453, 0.5581], ["Nb", 0.7135, 0.9138, 0.5896], ["O", 0.263, 0.4445, 0.1982], ["O", 0.7748, 0.7879, 0.6812], ["Zr", 0.635, 0.7761, 0.0798], ["O", 0.6846, 0.9881, 0.7668], ["O", 0.1573, 0.8025, 0.0031], ["O", 0.4787, 0.0183, 0.2744], ["O", 0.9107, 0.5149, 0.4424], ["Nb", 0.1249, 0.2253, 0.5458], ["O", 0.5392, 0.0853, 0.084], ["O", 0.605, 0.6103, 0.4211], ["O", 0.7186, 0.2892, 0.4818], ["O", 0.3923, 0.242, 0.2359], ["O", 0.5389, 0.5124, 0.7464], ["O", 0.0847, 0.0678, 0.5085], ["O", 0.1253, 0.0701, 0.9485], ["O", 0.0671, 0.3909, 0.8072], ["O", 0.6978, 0.6213, 0.0364], ["O", 0.2464, 0.2337, 0.4341], ["O", 0.6755, 0.8502, 0.4535], ["O", 0.5658, 0.7026, 0.233], ["O", 0.9641, 0.1203, 0.1485]]}, "structure_after_r2scan": {"lattice_angstrom": [[11.774, -0.112, 0.257], [-0.112, 11.601, -0.219], [0.257, -0.219, 11.535]], "sites_fractional": [["O", 0.8472, 0.3329, 0.3164], ["Nb", 0.392, 0.2803, 0.415], ["Nb", 0.2925, 0.0677, 0.8737], ["O", 0.4554, 0.8532, 0.0893], ["Nb", 0.9899, 0.9519, 0.4619], ["O", 0.0326, 0.3169, 0.445], ["O", 0.2015, 0.3592, 0.6411], ["Nb", 0.6871, 0.4376, 0.7397], ["O", 0.1673, 0.7034, 0.1718], ["O", 0.5537, 0.8355, 0.6764], ["Nb", 0.1895, 0.794, 0.8386], ["O", 0.6367, 0.2899, 0.1337], ["O", 0.8437, 0.9756, 0.5579], ["O", 0.203, 0.2806, 0.9775], ["O", 0.4286, 0.3185, 0.0184], ["Nb", 0.5939, 0.1502, 0.2191], ["O", 0.7686, 0.4474, 0.6004], ["O", 0.7215, 0.076, 0.2362], ["Nb", 0.5545, 0.8817, 0.8271], ["O", 0.04, 0.5047, 0.2283], ["O", 0.8334, 0.3884, 0.8247], ["Nb", 0.9506, 0.2705, 0.8062], ["O", 0.4044, 0.4369, 0.4126], ["O", 0.8299, 0.0271, 0.0365], ["O", 0.063, 0.7357, 0.7701], ["O", 0.4642, 0.5493, 0.0014], ["O", 0.0832, 0.8868, 0.3436], ["O", 0.0879, 0.2003, 0.7345], ["O", 0.6719, 0.8851, 0.9535], ["Nb", 0.8495, 0.9538, 0.1854], ["O", 0.5594, 0.2267, 0.3802], ["O", 0.9213, 0.6392, 0.9183], ["O", 0.3301, 0.635, 0.3236], ["O", 0.6311, 0.29, 0.6949], ["O", 0.942, 0.6113, 0.6343], ["O", 0.6539, 0.4273, 0.9247], ["Zr", 0.1098, 0.8743, 0.1669], ["O", 0.8969, 0.868, 0.843], ["Nb", 0.404, 0.9948, 0.1445], ["O", 0.3101, 0.1955, 0.7873], ["O", 0.9442, 0.301, 0.6338], ["O", 0.8908, 0.9911, 0.3364], ["O", 0.0138, 0.8198, 0.5529], ["Zr", 0.6992, 0.7226, 0.3313], ["Nb", 0.806, 0.9881, 0.8825], ["O", 0.3246, 0.101, 0.0322], ["O", 0.5297, 0.7314, 0.8936], ["Nb", 0.8094, 0.5314, 0.9552], ["Nb", 0.0767, 0.158, 0.0476], ["O", 0.8622, 0.4451, 0.0768], ["Nb", 0.8912, 0.7057, 0.7628], ["O", 0.6114, 0.0512, 0.5711], ["O", 0.3138, 0.6911, 0.8269], ["Nb", 0.4758, 0.5735, 0.3253], ["O", 0.1524, 0.2269, 0.1816], ["O", 0.7178, 0.8388, 0.19], ["Nb", 0.4337, 0.5839, 0.8555], ["O", 0.3196, 0.4582, 0.8336], ["O", 0.5221, 0.47, 0.2054], ["O", 0.4365, 0.9826, 0.8613], ["O", 0.2414, 0.9323, 0.7764], ["O", 0.9385, 0.8269, 0.1559], ["Nb", 0.8841, 0.4675, 0.2415], ["Nb", 0.8743, 0.3596, 0.4879], ["O", 0.1122, 0.6289, 0.4104], ["O", 0.8645, 0.1273, 0.8145], ["Nb", 0.9726, 0.6708, 0.4838], ["O", 0.9678, 0.2381, 0.9812], ["Nb", 0.2859, 0.3004, 0.125], ["Nb", 0.2135, 0.3406, 0.8029], ["O", 0.2532, 0.9633, 0.1927], ["Nb", 0.1832, 0.5854, 0.2621], ["Nb", 0.5552, 0.3992, 0.057], ["Nb", 0.6063, 0.2026, 0.5481], ["O", 0.7622, 0.5948, 0.7946], ["O", 0.8661, 0.7378, 0.3982], ["O", 0.7744, 0.5771, 0.2597], ["O", 0.4492, 0.2499, 0.5631], ["Nb", 0.7058, 0.905, 0.5955], ["O", 0.2611, 0.4504, 0.1798], ["O", 0.7848, 0.7826, 0.6692], ["Zr", 0.6028, 0.7628, 0.0692], ["O", 0.6844, 0.9833, 0.7699], ["O", 0.1586, 0.8351, 0.9889], ["O", 0.4731, 0.0354, 0.2818], ["O", 0.9069, 0.5118, 0.427], ["Nb", 0.107, 0.2427, 0.5608], ["O", 0.5365, 0.0872, 0.0811], ["O", 0.5854, 0.6164, 0.427], ["O", 0.7575, 0.2432, 0.498], ["O", 0.3838, 0.2469, 0.2423], ["O", 0.5434, 0.5205, 0.7469], ["O", 0.0675, 0.0823, 0.5208], ["O", 0.1314, 0.0647, 0.9235], ["O", 0.0672, 0.3931, 0.8439], ["O", 0.7036, 0.6215, 0.0371], ["O", 0.2451, 0.2285, 0.4563], ["O", 0.665, 0.8458, 0.4543], ["O", 0.5533, 0.6941, 0.2291], ["O", 0.0197, 0.033, 0.1392]]}, "run_times": ["r²SCAN and HSE06 on the channel in our DFT code, 2 runs (3 to 12 atoms): 24 to 45 s each on 16 vCPUs (AMD EPYC, Intel Xeon).", "melt and quench of the film with PET-MAD, 16 runs (126 atoms): 1,323 to 2,198 s each on 4 vCPUs (AMD EPYC, Intel Xeon).", "relaxation of the sheet on the film with PET-MAD and D3, 16 runs (162 atoms): 362 to 617 s each on 4 vCPUs (AMD EPYC).", "r²SCAN+rVV10 relaxation of the stack in our DFT code, 16 runs (162 atoms): 83 to 494 s each on 16 vCPUs (AMD EPYC, Intel Xeon).", "melt, quench and vibrations of the glass with PET-MAD, on its energy's gradient, 6 runs (100 atoms): 3,254 to 3,373 s each on 4 vCPUs (AMD EPYC).", "r²SCAN relaxation of the glass in our DFT code, 6 runs (100 atoms): 130 to 1,316 s each on 16 vCPUs (AMD EPYC, Intel Xeon).", "levels of the glass in our DFT code, once with HSE06 and twice with dielectric-dependent PBE0, 6 runs (100 atoms): 239 to 862 s each on 16 vCPUs (AMD EPYC, Intel Xeon)."]}